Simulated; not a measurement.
{"formula": "CrMnP", "space_group": "P-62m", "property": "band gap", "method": {"name": "HSE06, without phonons or spin–orbit coupling", "program": "dft", "known_error": "In our tests HSE06 closed several narrow gaps, of up to 0.3 eV, and an optical one of 0.75 eV. A zero can also be false where the real crystal has a lower symmetry."}, "notes": ["The run keeps the crystal's symmetry, so it could miss a gap that needs orbitals or charges to order.", "The remaining notes are on the crystal's structure and ground state.", "r²SCAN can give a metal moments that are too large, or that the real one lacks, and can choose the wrong order.", "r²SCAN's large moments on Mn made several metals' volumes over 5% too large in our tests."], "structure": {"cell": {"a": 6.15, "c": 3.598}, "sites": [["Cr", "3f", 0.2514, 0, 0], ["Mn", "3g", 0.5904, 0, 0.5], ["P", "1b", 0, 0, 0.5], ["P", "2c", "1/3", "2/3", 0]], "relaxed_in": "r²SCAN", "starting_structure": "a calculated one from the Open Quantum Materials Database"}, "values": {"band_gap_eV": 0.0}, "ground_state": {"method": "r²SCAN", "program": "dft", "energy_above_hull_meV_per_atom": 0, "band_gap_eV": 0.0, "magnetic_order": "ferrimagnetic"}, "notes_on_the_results": {"notes": ["Neither spin has a gap at the Fermi level in HSE06."]}, "run_times": {"this_property": ["HSE06 single point with band energies (9 atoms, 200 k-points, bands at 10 k-points, spin-polarised): 2.6 min on 16 vCPUs (Intel Xeon).", "HSE06 single point (9 atoms, 200 k-points, spin-polarised): 89 s on 16 vCPUs (Intel Xeon).", "Together these used 66 vCPU-minutes."]}}